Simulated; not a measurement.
{"formula": "C15H13BrO3S", "space_group": "P2_1", "property": "spin–orbit splittings at the band edges", "method": {"name": "r²SCAN with spin–orbit coupling", "program": "dft", "known_error": "In our tests on 11 semiconductors with no atom heavier than tellurium, r²SCAN's split-off energies were typically 5% under the measured ones (in Carrier and Wei, arXiv:cond-mat/0403409), while its gaps are usually too narrow, and its spin splittings have had only one test against measurement (Sakano et al., arXiv:1205.3005)."}, "notes": ["The bands, and so the gap, were made self-consistent with spin–orbit coupling, with no atom moved.", "Coordinates of k are in the reciprocal axes of the conventional cell."], "caution": "The crystal's structure or ground state is in some doubt; see the notes after the results.", "structure": {"cell": {"a": 5.118, "b": 8.983, "c": 14.758, "beta": 94.41}, "sites": [["C", "2a", 0.0142, 0, 0.3704], ["C", "2a", 0.0466, 0.5715, 0.3553], ["C", "2a", 0.0781, 0.6662, 0.1754], ["C", "2a", 0.0878, 0.7234, 0.0888], ["C", "2a", 0.1608, 0.4608, 0.7083], ["C", "2a", 0.2141, 0.1152, 0.362], ["C", "2a", 0.2565, 0.7141, 0.2459], ["C", "2a", 0.2855, 0.2115, 0.2947], ["C", "2a", 0.2769, 0.8293, 0.0703], ["C", "2a", 0.3685, 0.3709, 0.699], ["C", "2a", 0.4041, 0.7761, 0.5908], ["C", "2a", 0.4491, 0.8206, 0.2281], ["C", "2a", 0.4557, 0.8764, 0.1393], ["C", "2a", 0.4712, 0.9817, 0.9632], ["C", "2a", 0.5026, 0.3023, 0.3209], ["H", "2a", 0.0497, 0.1858, 0.966], ["H", "2a", 0.0694, 0.0844, 0.8117], ["H", "2a", 0.0443, 0.4671, 0.3173], ["H", "2a", 0.0809, 0.5478, 0.4274], ["H", "2a", 0.1405, 0.1293, 0.6577], ["H", "2a", 0.1168, 0.5037, 0.7737], ["H", "2a", 0.2436, 0.8306, 0.5517], ["H", "2a", 0.3335, 0.4334, 0.0229], ["H", "2a", 0.4003, 0.3323, 0.631], ["H", "2a", 0.3985, 0.4591, 0.8736], ["H", "2a", 0.4186, 0.8844, 0.7231], ["H", "2a", 0.4417, 1.0071, 0.8911], ["H", "2a", 0.4576, 0.084, 1.0029], ["O", "2a", -0.0028, 0.4374, 0.5553], ["O", "2a", 0.2579, 0.664, 0.3322], ["O", "2a", 0.2717, 0.8788, 0.9827], ["S", "2a", 0.4215, 0.1422, 0.4589], ["Br", "2a", 0.1119, 0.2394, 0.1779]], "relaxed_in": "r²SCAN+rVV10", "starting_structure": "a measured one from the Crystallography Open Database"}, "values": {"r²SCAN_gap_without_the_coupling_eV": 1.86, "r²SCAN_gap_with_the_coupling_eV": 1.86, "valence_top_at": "near k = (0.5, 0.33, −0.5)", "conduction_bottom_at": "near k = (0.5, 0.25, −0.5)", "valence_spin_splitting_meV": 0, "conduction_spin_splitting_meV": 0}, "ground_state": {"method": "r²SCAN+rVV10", "program": "dft", "energy_above_hull_meV_per_atom": 263, "magnetic_order": "none"}, "notes_on_the_results": {"notes": ["Without the coupling, neither edge is a threefold level that lies clear of the other bands, so no split-off energy is given.", "Spins at the valence edge: the band's two branches lie within 1 meV of each other. The edge lies 0.117 Å⁻¹ from the zone-boundary point k = (0.5, 0.5, −0.5), where time reversal makes them meet, and 7.2 meV higher than the band there. That is more than the splitting, so the edge has been moved by something else, and no linear coefficient describes it.", "Spins at the conduction edge: the band's two branches lie within 1 meV of each other. The edge lies 0.175 Å⁻¹ from the zone-boundary point k = (0.5, 0, −0.5), where time reversal makes them meet, and 3.8 meV lower than the band there. That is more than the splitting, so the edge has been moved by something else, and no linear coefficient describes it.", "The remaining notes are on the crystal's structure and ground state.", "Its volume ends 6% smaller than in the measured structure from which it began. The calculation leaves out thermal and zero-point expansion.", "In our tests on crystals of molecules, so narrow a gap in r²SCAN+rVV10 was typically 25 to 40% narrower than HSE06's, which may itself be too narrow."]}, "run_times": {"this_property": ["r²SCAN single point, 2 runs (66 atoms): 16 s (60 k-points) and 18 s (16 k-points) on 16 vCPUs.", "r²SCAN single point with band energies, 3 runs (66 atoms, 16 k-points): from 29 s (bands at 15 k-points) to 73 s (bands at 55 k-points) on 16 vCPUs (Intel Xeon), summing to 2.4 min.", "r²SCAN+SOC single point with band energies (66 atoms, 16 k-points, with a search for the band edges over many further k-points): 5.2 min on 16 vCPUs (Intel Xeon).", "Together these used 2.2 vCPU-hours."]}}